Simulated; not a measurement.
{"material": "amorphous La₀.₈Al₀.₂O₁.₂₉N₀.₁₄ on GaN", "family": "amorphous insulators on GaN and silicon carbide", "design": {"channel": "GaN", "host": "La", "guest": "Al", "share": 0.2, "nitrogen": 0.1}, "what": "one periodic stack of amorphous La₀.₈Al₀.₂O₁.₂₉N₀.₁₄ and GaN(0001), with two interfaces", "formula": "Al8Ga120La33H18N127O60", "method": "Quenched from the melt with the learned potential PET-MAD, and partly relaxed in r²SCAN with the channel's inner planes held. The barriers use this stack's line-up, HSE06 edges for the channel, and dielectric-dependent PBE0 edges for the vibrating glass. The channel is two mirrored halves, whose backs are capped with hydrogen and face each other across a gap.", "check_against_measurements": {"summary": "Barriers for holes were compared with 18 photoemission values from three groups, mostly of simple oxides on GaN. A change of insulator within one group's values was 0.63 eV off, against 1.03 eV for predicting no change, but among the metal oxides alone it was hardly better than predicting no change. Barriers for electrons failed the same check (1.6 eV off, no better than no change), and oxynitrides, the interface's own dipole and the other properties are unchecked.", "properties": {"barrier for holes": {"bar": "missed, with an error in a change of 0.63 eV, where 0.5 was allowed and predicting no change gives 1.03", "least_change_taken_as_resolved": "0.65 eV"}}, "failed": {"barrier for electrons": "an error in a change of 1.63 eV, against a bar of 0.50 and 1.60 for predicting no change"}}, "known_limit": "Against 12 measured cases on GaN and SiC, ten of this method's conduction edges were within about 0.8 eV, as often high as low. MgO's was about 3 eV too low, and that of an oxide of Al and Ti 1.5 eV too high. So a change in the barrier for electrons between insulators was no better than predicting none.", "caveats": ["By our own rule, a cell is partly crystallised if its cations' strongest Bragg peak is over half a perfect crystal's. Glassy ones have 0.15 to 0.4 of it, and some lie between.", "The hybrid's gaps of these glasses can miss those of real films by about 2 eV either way. Silica's is 9.9 eV against a measured 8.9 (Afanas'ev and Stesmans, 2000), and MgO's barriers on GaN are 2.3 eV for holes and 0.1 for electrons, against a measured 1.2 and 2.8 (Supardan and colleagues, 2019)."], "against_photoemission": "This very pair wasn't compared. In the check's La₂O₃ on GaN, the barrier for holes is 0.97 eV below one group's measured value. Nitrogen moves the valence edge, and this design may miss by another amount.", "quench_ps": 13.8, "partly_crystallised": false, "strongest_bragg_peak_of_the_cations": 0.255, "barriers_ev": {"electrons": 1.895, "holes": -0.871}, "r2scan_gap_at_one_k_point_ev": 1.155, "largest_force_left_ev_angstrom": 0.203, "structure_from_learned_potential": {"lattice_angstrom": [[9.567, 5.524, 0.0], [-9.567, 5.524, 0.0], [0.0, 0.0, 47.832]], "sites_fractional": [["Ga", 0.0062, 0.51, 0.5874], ["Ga", 0.1676, 0.8442, 0.5863], ["Ga", 0.9994, 0.0012, 0.577], ["Ga", 0.1731, 0.3299, 0.5861], ["Ga", 0.3365, 0.6624, 0.5871], ["Ga", 0.3348, 0.1666, 0.5751], ["Ga", 0.5004, 0.4978, 0.5888], ["Ga", 0.6673, 0.8432, 0.5879], ["Ga", 0.5003, 0.0023, 0.5884], ["Ga", 0.6756, 0.3367, 0.5868], ["Ga", 0.8308, 0.6736, 0.5885], ["Ga", 0.8386, 0.1738, 0.5894], ["N", 0.1726, 0.6762, 0.5743], ["N", 0.3372, 0.001, 0.5714], ["N", 0.1674, 0.165, 0.5697], ["N", 0.3364, 0.4967, 0.5729], ["N", 0.4985, 0.8359, 0.5738], ["N", 0.5045, 0.3343, 0.5729], ["N", 0.664, 0.6711, 0.5747], ["N", 0.8353, 0.0072, 0.5732], ["N", 0.6699, 0.1665, 0.5741], ["N", 0.8375, 0.5086, 0.574], ["N", 0.9974, 0.833, 0.572], ["N", 0.006, 0.3396, 0.5746], ["Ga", 0.1677, 0.6671, 0.5329], ["Ga", 0.3343, 0.9967, 0.5306], ["Ga", 0.1661, 0.1683, 0.5289], ["Ga", 0.3344, 0.5002, 0.5324], ["Ga", 0.4994, 0.8334, 0.5329], ["Ga", 0.5044, 0.3376, 0.5312], ["Ga", 0.6663, 0.6676, 0.5333], ["Ga", 0.83, 0.0008, 0.5315], ["Ga", 0.6669, 0.1661, 0.533], ["Ga", 0.8346, 0.5016, 0.5328], ["Ga", 0.9993, 0.8302, 0.531], ["Ga", 0.0001, 0.3342, 0.5332], ["N", 0.0, 0.5, 0.5189], ["N", 0.1667, 0.8333, 0.5189], ["N", 0.0, 0.0, 0.5189], ["N", 0.1667, 0.3333, 0.5189], ["N", 0.3333, 0.6667, 0.5189], ["N", 0.3333, 0.1667, 0.5189], ["N", 0.5, 0.5, 0.5189], ["N", 0.6667, 0.8333, 0.5189], ["N", 0.5, 0.0, 0.5189], ["N", 0.6667, 0.3333, 0.5189], ["N", 0.8333, 0.6667, 0.5189], ["N", 0.8333, 0.1667, 0.5189], ["Ga", 0.0, 0.5, 0.478], ["Ga", 0.1667, 0.8333, 0.478], ["Ga", 0.0, 0.0, 0.478], ["Ga", 0.1667, 0.3333, 0.478], ["Ga", 0.3333, 0.6667, 0.478], ["Ga", 0.3333, 0.1667, 0.478], ["Ga", 0.5, 0.5, 0.478], ["Ga", 0.6667, 0.8333, 0.478], ["Ga", 0.5, 0.0, 0.478], ["Ga", 0.6667, 0.3333, 0.478], ["Ga", 0.8333, 0.6667, 0.478], ["Ga", 0.8333, 0.1667, 0.478], ["N", 0.1667, 0.6667, 0.4646], ["N", 0.3333, 1.0, 0.4646], ["N", 0.1667, 0.1667, 0.4646], ["N", 0.3333, 0.5, 0.4646], ["N", 0.5, 0.8333, 0.4646], ["N", 0.5, 0.3333, 0.4646], ["N", 0.6667, 0.6667, 0.4646], ["N", 0.8333, 1.0, 0.4646], ["N", 0.6667, 0.1667, 0.4646], ["N", 0.8333, 0.5, 0.4646], ["N", 0.0, 0.8333, 0.4646], ["N", 1.0, 0.3333, 0.4646], ["Ga", 0.1667, 0.6667, 0.4237], ["Ga", 0.3333, 1.0, 0.4237], ["Ga", 0.1667, 0.1667, 0.4237], ["Ga", 0.3333, 0.5, 0.4237], ["Ga", 0.5, 0.8333, 0.4237], ["Ga", 0.5, 0.3333, 0.4237], ["Ga", 0.6667, 0.6667, 0.4237], ["Ga", 0.8333, 1.0, 0.4237], ["Ga", 0.6667, 0.1667, 0.4237], ["Ga", 0.8333, 0.5, 0.4237], ["Ga", 0.0, 0.8333, 0.4237], ["Ga", 1.0, 0.3333, 0.4237], ["N", 0.0, 0.5, 0.4103], ["N", 0.1667, 0.8333, 0.4103], ["N", 0.0, 0.0, 0.4103], ["N", 0.1667, 0.3333, 0.4103], ["N", 0.3333, 0.6667, 0.4103], ["N", 0.3333, 0.1667, 0.4103], ["N", 0.5, 0.5, 0.4103], ["N", 0.6667, 0.8333, 0.4103], ["N", 0.5, 0.0, 0.4103], ["N", 0.6667, 0.3333, 0.4103], ["N", 0.8333, 0.6667, 0.4103], ["N", 0.8333, 0.1667, 0.4103], ["Ga", 0.0, 0.5, 0.3694], ["Ga", 0.1667, 0.8333, 0.3694], ["Ga", 0.0, 0.0, 0.3694], ["Ga", 0.1667, 0.3333, 0.3694], ["Ga", 0.3333, 0.6667, 0.3694], ["Ga", 0.3333, 0.1667, 0.3694], ["Ga", 0.5, 0.5, 0.3694], ["Ga", 0.6667, 0.8333, 0.3694], ["Ga", 0.5, 0.0, 0.3694], ["Ga", 0.6667, 0.3333, 0.3694], ["Ga", 0.8333, 0.6667, 0.3694], ["Ga", 0.8333, 0.1667, 0.3694], ["N", 0.1667, 0.6667, 0.356], ["N", 0.3333, 1.0, 0.356], ["N", 0.1667, 0.1667, 0.356], ["N", 0.3333, 0.5, 0.356], ["N", 0.5, 0.8333, 0.356], ["N", 0.5, 0.3333, 0.356], ["N", 0.6667, 0.6667, 0.356], ["N", 0.8333, 1.0, 0.356], ["N", 0.6667, 0.1667, 0.356], ["N", 0.8333, 0.5, 0.356], ["N", 0.0, 0.8333, 0.356], ["N", 1.0, 0.3333, 0.356], ["H", 0.3333, 1.0, 0.3347], ["H", 0.1667, 0.1667, 0.3347], ["H", 0.3333, 0.5, 0.3347], ["H", 0.5, 0.8333, 0.3347], ["H", 0.6667, 0.6667, 0.3347], ["H", 0.6667, 0.1667, 0.3347], ["H", 0.8333, 0.5, 0.3347], ["H", 0.0, 0.8333, 0.3347], ["H", 1.0, 0.3333, 0.3347], ["Ga", 0.9994, 0.501, 0.0103], ["Ga", 0.1696, 0.8353, 0.9999], ["Ga", 0.0013, 0.9995, 0.9975], ["Ga", 0.1644, 0.3313, 0.9991], ["Ga", 0.3344, 0.6614, 0.0009], ["Ga", 0.3332, 0.1675, 0.997], ["Ga", 0.501, 0.4957, 0.9993], ["Ga", 0.6673, 0.8314, 0.0088], ["Ga", 0.4993, 0.9984, 0.0012], ["Ga", 0.6716, 0.332, 0.9988], ["Ga", 0.8356, 0.6658, 0.9995], ["Ga", 0.8262, 0.1605, 0.9997], ["N", 0.1699, 0.6676, 0.0142], ["N", 0.3331, 0.0017, 0.0133], ["N", 0.1659, 0.1655, 0.0123], ["N", 0.3343, 0.4958, 0.0131], ["N", 0.4993, 0.8308, 0.0147], ["N", 0.5015, 0.3307, 0.0128], ["N", 0.6679, 0.664, 0.0138], ["N", 0.8355, 0.999, 0.0138], ["N", 0.6644, 0.1637, 0.0142], ["N", 0.8326, 0.5015, 0.0153], ["N", 0.0012, 0.8326, 0.0124], ["N", 0.9956, 0.3299, 0.0138], ["Ga", 0.1694, 0.6697, 0.0557], ["Ga", 0.3334, 0.0016, 0.054], ["Ga", 0.1675, 0.1662, 0.0534], ["Ga", 0.3337, 0.4988, 0.0541], ["Ga", 0.4986, 0.8337, 0.0557], ["Ga", 0.4994, 0.3318, 0.0535], ["Ga", 0.6665, 0.6638, 0.0553], ["Ga", 0.8364, 0.0021, 0.0551], ["Ga", 0.6664, 0.1669, 0.0544], ["Ga", 0.8303, 0.4997, 0.0558], ["Ga", 0.0002, 0.8337, 0.0536], ["Ga", 0.9999, 0.3303, 0.0553], ["N", 0.0, 0.5, 0.0677], ["N", 0.1667, 0.8333, 0.0677], ["N", 0.0, 0.0, 0.0677], ["N", 0.1667, 0.3333, 0.0677], ["N", 0.3333, 0.6667, 0.0677], ["N", 0.3333, 0.1667, 0.0677], ["N", 0.5, 0.5, 0.0677], ["N", 0.6667, 0.8333, 0.0677], ["N", 0.5, 0.0, 0.0677], ["N", 0.6667, 0.3333, 0.0677], ["N", 0.8333, 0.6667, 0.0677], ["N", 0.8333, 0.1667, 0.0677], ["Ga", 0.0, 0.5, 0.1086], ["Ga", 0.1667, 0.8333, 0.1086], ["Ga", 0.0, 0.0, 0.1086], ["Ga", 0.1667, 0.3333, 0.1086], ["Ga", 0.3333, 0.6667, 0.1086], ["Ga", 0.3333, 0.1667, 0.1086], ["Ga", 0.5, 0.5, 0.1086], ["Ga", 0.6667, 0.8333, 0.1086], ["Ga", 0.5, 0.0, 0.1086], ["Ga", 0.6667, 0.3333, 0.1086], ["Ga", 0.8333, 0.6667, 0.1086], ["Ga", 0.8333, 0.1667, 0.1086], ["N", 0.1667, 0.6667, 0.122], ["N", 0.3333, 1.0, 0.122], ["N", 0.1667, 0.1667, 0.122], ["N", 0.3333, 0.5, 0.122], ["N", 0.5, 0.8333, 0.122], ["N", 0.5, 0.3333, 0.122], ["N", 0.6667, 0.6667, 0.122], ["N", 0.8333, 1.0, 0.122], ["N", 0.6667, 0.1667, 0.122], ["N", 0.8333, 0.5, 0.122], ["N", 0.0, 0.8333, 0.122], ["N", 1.0, 0.3333, 0.122], ["Ga", 0.1667, 0.6667, 0.1629], ["Ga", 0.3333, 1.0, 0.1629], ["Ga", 0.1667, 0.1667, 0.1629], ["Ga", 0.3333, 0.5, 0.1629], ["Ga", 0.5, 0.8333, 0.1629], ["Ga", 0.5, 0.3333, 0.1629], ["Ga", 0.6667, 0.6667, 0.1629], ["Ga", 0.8333, 1.0, 0.1629], ["Ga", 0.6667, 0.1667, 0.1629], ["Ga", 0.8333, 0.5, 0.1629], ["Ga", 0.0, 0.8333, 0.1629], ["Ga", 1.0, 0.3333, 0.1629], ["N", 0.0, 0.5, 0.1763], ["N", 0.1667, 0.8333, 0.1763], ["N", 0.0, 0.0, 0.1763], ["N", 0.1667, 0.3333, 0.1763], ["N", 0.3333, 0.6667, 0.1763], ["N", 0.3333, 0.1667, 0.1763], ["N", 0.5, 0.5, 0.1763], ["N", 0.6667, 0.8333, 0.1763], ["N", 0.5, 0.0, 0.1763], ["N", 0.6667, 0.3333, 0.1763], ["N", 0.8333, 0.6667, 0.1763], ["N", 0.8333, 0.1667, 0.1763], ["Ga", 0.0, 0.5, 0.2172], ["Ga", 0.1667, 0.8333, 0.2172], ["Ga", 0.0, 0.0, 0.2172], ["Ga", 0.1667, 0.3333, 0.2172], ["Ga", 0.3333, 0.6667, 0.2172], ["Ga", 0.3333, 0.1667, 0.2172], ["Ga", 0.5, 0.5, 0.2172], ["Ga", 0.6667, 0.8333, 0.2172], ["Ga", 0.5, 0.0, 0.2172], ["Ga", 0.6667, 0.3333, 0.2172], ["Ga", 0.8333, 0.6667, 0.2172], ["Ga", 0.8333, 0.1667, 0.2172], ["N", 0.1667, 0.6667, 0.2306], ["N", 0.3333, 1.0, 0.2306], ["N", 0.1667, 0.1667, 0.2306], ["N", 0.3333, 0.5, 0.2306], ["N", 0.5, 0.8333, 0.2306], ["N", 0.5, 0.3333, 0.2306], ["N", 0.6667, 0.6667, 0.2306], ["N", 0.8333, 1.0, 0.2306], ["N", 0.6667, 0.1667, 0.2306], ["N", 0.8333, 0.5, 0.2306], ["N", 0.0, 0.8333, 0.2306], ["N", 1.0, 0.3333, 0.2306], ["H", 0.3333, 1.0, 0.2519], ["H", 0.1667, 0.1667, 0.2519], ["H", 0.3333, 0.5, 0.2519], ["H", 0.5, 0.8333, 0.2519], ["H", 0.6667, 0.6667, 0.2519], ["H", 0.6667, 0.1667, 0.2519], ["H", 0.8333, 0.5, 0.2519], ["H", 0.0, 0.8333, 0.2519], ["H", 1.0, 0.3333, 0.2519], ["La", 0.0884, 0.5736, 0.7773], ["La", 0.837, 0.5271, 0.6521], ["O", 0.606, 0.5986, 0.7781], ["O", 0.8378, 0.7049, 0.6267], ["O", 0.1402, 0.3414, 0.962], ["La", 0.0673, 0.3605, 0.6468], ["O", 0.6511, 0.9939, 0.892], ["O", 0.8275, 0.6464, 0.9612], ["O", 0.3696, 0.8209, 0.9139], ["La", 0.2987, 0.2268, 0.7121], ["O", 0.6622, 0.046, 0.7137], ["O", 0.2579, 0.7325, 0.7408], ["O", 0.0946, 0.9767, 0.7225], ["La", 0.9648, 0.3878, 0.9428], ["La", 0.0756, 0.9733, 0.7693], ["O", 0.1723, 0.2713, 0.6218], ["O", 0.5358, 0.3434, 0.735], ["O", 0.575, 0.2134, 0.6771], ["O", 0.4978, 0.5765, 0.8778], ["La", 0.811, 0.9926, 0.9286], ["O", 0.1418, 0.5541, 0.6861], ["O", 0.2426, 0.1284, 0.6697], ["O", 0.6704, 0.8815, 0.6253], ["La", 0.7216, 0.2861, 0.7191], ["O", 0.2471, 0.2287, 0.7667], ["O", 0.0155, 0.0089, 0.904], ["O", 0.9997, 0.7602, 0.8803], ["O", 0.8534, 0.187, 0.6277], ["La", 0.6574, 0.584, 0.7245], ["La", 0.4865, 0.294, 0.8658], ["La", 0.7935, 0.1016, 0.7941], ["La", 0.4959, 0.2707, 0.7812], ["O", 0.3467, 0.6798, 0.9631], ["La", 0.1766, 0.224, 0.9258], ["La", 0.3219, 0.9586, 0.8221], ["La", 0.1961, 0.3036, 0.8207], ["N", 0.1847, 0.3649, 0.7203], ["O", 0.1723, 0.8998, 0.6226], ["Al", 0.131, 0.2919, 0.7555], ["N", 0.3785, 0.8344, 0.855], ["Al", 0.6286, 0.7697, 0.7723], ["O", 0.6788, 0.3395, 0.6248], ["Al", 0.8006, 0.4033, 0.8333], ["O", 0.8151, 0.1488, 0.9622], ["O", 0.8157, 0.8745, 0.7721], ["Al", 0.3119, 0.4603, 0.8756], ["O", 0.9745, 0.4563, 0.7363], ["Al", 0.3348, 0.8207, 0.9493], ["N", 0.675, 0.4648, 0.8382], ["La", 0.5237, 0.1716, 0.936], ["La", 0.8484, 0.1951, 0.867], ["O", 0.4541, 0.7952, 0.6751], ["N", 0.5573, 0.8658, 0.7917], ["O", 0.022, 0.5298, 0.6263], ["O", 0.4608, 0.096, 0.8882], ["Al", 0.4698, 0.9377, 0.8859], ["La", 0.4798, 0.9424, 0.7505], ["La", 0.0058, 0.8045, 0.9303], ["La", 0.2591, 0.7651, 0.6481], ["O", 0.9899, 0.9894, 0.9597], ["O", 0.3648, 0.187, 0.825], ["Al", 0.6753, 0.4932, 0.9475], ["La", 0.5741, 0.6808, 0.6509], ["O", 0.6159, 0.427, 0.9128], ["O", 0.2564, 0.474, 0.9091], ["La", 0.4434, 0.2245, 0.6418], ["O", 0.4826, 0.9739, 0.963], ["O", 0.9609, 0.1446, 0.7568], ["O", 0.1884, 0.828, 0.9617], ["La", 0.1291, 0.6284, 0.8774], ["O", 0.3449, 0.0221, 0.7752], ["N", 0.2592, 0.5158, 0.8445], ["O", 0.4887, 0.525, 0.6929], ["O", 0.5863, 0.7672, 0.7362], ["N", 0.7047, 0.3525, 0.9606], ["O", 0.9744, 0.7178, 0.7625], ["O", 0.6428, 0.1815, 0.765], ["La", 0.8169, 0.6677, 0.8038], ["O", 0.9045, 0.5068, 0.8054], ["La", 0.0236, 0.9261, 0.6549], ["O", 0.2706, 0.2825, 0.8741], ["La", 0.3591, 0.6256, 0.7112], ["O", 0.3364, 0.1743, 0.9582], ["O", 0.7791, 0.7857, 0.8436], ["La", 0.0479, 0.709, 0.7172], ["O", 0.7991, 0.8308, 0.6842], ["O", 0.9083, 0.432, 0.8636], ["O", 0.0865, 0.8802, 0.8171], ["O", 0.3356, 0.6351, 0.625], ["Al", 0.0476, 0.4033, 0.7091], ["La", 0.7426, 0.6218, 0.8791], ["O", 0.5319, 0.512, 0.9612], ["La", 0.0038, 0.9582, 0.8557], ["O", 0.9101, 0.2766, 0.6881], ["La", 0.82, 0.9733, 0.7207], ["O", 0.7269, 0.2191, 0.8283], ["O", 0.0534, 0.7562, 0.6707], ["O", 0.0382, 0.5966, 0.921], ["O", 0.5072, 0.4712, 0.6265], ["N", 0.9634, 0.1366, 0.832], ["O", 0.9584, 0.2321, 0.9114], ["La", 0.4771, 0.637, 0.9266], ["O", 0.8109, 0.5334, 0.7015], ["La", 0.4898, 0.7223, 0.8374], ["La", 0.6565, 0.0571, 0.658], ["O", 0.7227, 0.7508, 0.9187], ["O", 0.1412, 0.4015, 0.783], ["O", 0.4743, 0.0133, 0.6267]]}, "structure_after_r2scan": {"lattice_angstrom": [[9.567, 5.524, 0.0], [-9.567, 5.524, 0.0], [0.0, 0.0, 47.832]], "sites_fractional": [["Ga", 0.0037, 0.5067, 0.5878], ["Ga", 0.1661, 0.845, 0.5878], ["Ga", 0.9999, 0.0014, 0.5799], ["Ga", 0.1693, 0.327, 0.5862], ["Ga", 0.3334, 0.6597, 0.587], ["Ga", 0.3328, 0.1645, 0.5764], ["Ga", 0.4952, 0.4913, 0.5882], ["Ga", 0.6632, 0.8362, 0.5874], ["Ga", 0.4992, 0.9979, 0.589], ["Ga", 0.6712, 0.3322, 0.5878], ["Ga", 0.8267, 0.6693, 0.5895], ["Ga", 0.8358, 0.1709, 0.5889], ["N", 0.1698, 0.6752, 0.5746], ["N", 0.3362, 0.9994, 0.5718], ["N", 0.1662, 0.1631, 0.5696], ["N", 0.3325, 0.4937, 0.5726], ["N", 0.4958, 0.8323, 0.5732], ["N", 0.503, 0.3313, 0.5724], ["N", 0.6606, 0.6655, 0.5743], ["N", 0.8336, 0.0032, 0.5735], ["N", 0.6673, 0.1638, 0.574], ["N", 0.8345, 0.5047, 0.5745], ["N", 0.9947, 0.8314, 0.573], ["N", 0.0035, 0.3373, 0.5741], ["Ga", 0.1673, 0.6675, 0.5335], ["Ga", 0.3344, 0.9969, 0.5313], ["Ga", 0.1657, 0.1676, 0.5295], ["Ga", 0.3338, 0.4998, 0.5325], ["Ga", 0.4989, 0.8332, 0.533], ["Ga", 0.5038, 0.3366, 0.5315], ["Ga", 0.6661, 0.6667, 0.5335], ["Ga", 0.831, 0.0006, 0.5322], ["Ga", 0.6664, 0.1659, 0.5334], ["Ga", 0.834, 0.5011, 0.5335], ["Ga", 0.9989, 0.8307, 0.5321], ["Ga", 0.9999, 0.3341, 0.5333], ["N", 0.0, 0.5, 0.5189], ["N", 0.1667, 0.8333, 0.5189], ["N", 0.0, 0.0, 0.5189], ["N", 0.1667, 0.3333, 0.5189], ["N", 0.3333, 0.6667, 0.5189], ["N", 0.3333, 0.1667, 0.5189], ["N", 0.5, 0.5, 0.5189], ["N", 0.6667, 0.8333, 0.5189], ["N", 0.5, 0.0, 0.5189], ["N", 0.6667, 0.3333, 0.5189], ["N", 0.8333, 0.6667, 0.5189], ["N", 0.8333, 0.1667, 0.5189], ["Ga", 0.0, 0.5, 0.478], ["Ga", 0.1667, 0.8333, 0.478], ["Ga", 0.0, 0.0, 0.478], ["Ga", 0.1667, 0.3333, 0.478], ["Ga", 0.3333, 0.6667, 0.478], ["Ga", 0.3333, 0.1667, 0.478], ["Ga", 0.5, 0.5, 0.478], ["Ga", 0.6667, 0.8333, 0.478], ["Ga", 0.5, 0.0, 0.478], ["Ga", 0.6667, 0.3333, 0.478], ["Ga", 0.8333, 0.6667, 0.478], ["Ga", 0.8333, 0.1667, 0.478], ["N", 0.1667, 0.6667, 0.4646], ["N", 0.3333, 1.0, 0.4646], ["N", 0.1667, 0.1667, 0.4646], ["N", 0.3333, 0.5, 0.4646], ["N", 0.5, 0.8333, 0.4646], ["N", 0.5, 0.3333, 0.4646], ["N", 0.6667, 0.6667, 0.4646], ["N", 0.8333, 1.0, 0.4646], ["N", 0.6667, 0.1667, 0.4646], ["N", 0.8333, 0.5, 0.4646], ["N", 0.0, 0.8333, 0.4646], ["N", 1.0, 0.3333, 0.4646], ["Ga", 0.1667, 0.6667, 0.4237], ["Ga", 0.3333, 1.0, 0.4237], ["Ga", 0.1667, 0.1667, 0.4237], ["Ga", 0.3333, 0.5, 0.4237], ["Ga", 0.5, 0.8333, 0.4237], ["Ga", 0.5, 0.3333, 0.4237], ["Ga", 0.6667, 0.6667, 0.4237], ["Ga", 0.8333, 1.0, 0.4237], ["Ga", 0.6667, 0.1667, 0.4237], ["Ga", 0.8333, 0.5, 0.4237], ["Ga", 0.0, 0.8333, 0.4237], ["Ga", 1.0, 0.3333, 0.4237], ["N", 0.0, 0.5, 0.4103], ["N", 0.1667, 0.8333, 0.4103], ["N", 0.0, 0.0, 0.4103], ["N", 0.1667, 0.3333, 0.4103], ["N", 0.3333, 0.6667, 0.4103], ["N", 0.3333, 0.1667, 0.4103], ["N", 0.5, 0.5, 0.4103], ["N", 0.6667, 0.8333, 0.4103], ["N", 0.5, 0.0, 0.4103], ["N", 0.6667, 0.3333, 0.4103], ["N", 0.8333, 0.6667, 0.4103], ["N", 0.8333, 0.1667, 0.4103], ["Ga", 0.0, 0.5, 0.3694], ["Ga", 0.1667, 0.8333, 0.3694], ["Ga", 0.0, 0.0, 0.3694], ["Ga", 0.1667, 0.3333, 0.3694], ["Ga", 0.3333, 0.6667, 0.3694], ["Ga", 0.3333, 0.1667, 0.3694], ["Ga", 0.5, 0.5, 0.3694], ["Ga", 0.6667, 0.8333, 0.3694], ["Ga", 0.5, 0.0, 0.3694], ["Ga", 0.6667, 0.3333, 0.3694], ["Ga", 0.8333, 0.6667, 0.3694], ["Ga", 0.8333, 0.1667, 0.3694], ["N", 0.1667, 0.6667, 0.356], ["N", 0.3333, 1.0, 0.356], ["N", 0.1667, 0.1667, 0.356], ["N", 0.3333, 0.5, 0.356], ["N", 0.5, 0.8333, 0.356], ["N", 0.5, 0.3333, 0.356], ["N", 0.6667, 0.6667, 0.356], ["N", 0.8333, 1.0, 0.356], ["N", 0.6667, 0.1667, 0.356], ["N", 0.8333, 0.5, 0.356], ["N", 0.0, 0.8333, 0.356], ["N", 1.0, 0.3333, 0.356], ["H", 0.3333, 1.0, 0.3347], ["H", 0.1667, 0.1667, 0.3347], ["H", 0.3333, 0.5, 0.3347], ["H", 0.5, 0.8333, 0.3347], ["H", 0.6667, 0.6667, 0.3347], ["H", 0.6667, 0.1667, 0.3347], ["H", 0.8333, 0.5, 0.3347], ["H", 0.0, 0.8333, 0.3347], ["H", 1.0, 0.3333, 0.3347], ["Ga", 0.9986, 0.5015, 0.0085], ["Ga", 0.1676, 0.8362, 0.0014], ["Ga", 0.001, 0.0013, 0.9973], ["Ga", 0.167, 0.3339, 0.9973], ["Ga", 0.3342, 0.6645, 0.0001], ["Ga", 0.3335, 0.1669, 0.9957], ["Ga", 0.4998, 0.495, 0.0006], ["Ga", 0.6672, 0.8327, 0.0081], ["Ga", 0.4999, 0.0014, 0.0006], ["Ga", 0.6691, 0.331, 0.998], ["Ga", 0.8338, 0.6671, 0.9981], ["Ga", 0.8282, 0.1651, 0.999], ["N", 0.1692, 0.6674, 0.0143], ["N", 0.3337, 0.003, 0.0136], ["N", 0.1673, 0.168, 0.0117], ["N", 0.3335, 0.4989, 0.0129], ["N", 0.4992, 0.8327, 0.0142], ["N", 0.4995, 0.329, 0.0131], ["N", 0.668, 0.6655, 0.0139], ["N", 0.835, 0.0011, 0.0135], ["N", 0.6654, 0.1651, 0.014], ["N", 0.8326, 0.5031, 0.0143], ["N", 0.9981, 0.833, 0.0126], ["N", 0.9994, 0.3327, 0.0131], ["Ga", 0.1687, 0.6687, 0.0553], ["Ga", 0.3339, 0.0024, 0.0539], ["Ga", 0.168, 0.1669, 0.0527], ["Ga", 0.333, 0.499, 0.0537], ["Ga", 0.4984, 0.8339, 0.0552], ["Ga", 0.499, 0.3309, 0.0533], ["Ga", 0.6669, 0.6643, 0.0549], ["Ga", 0.8363, 0.0023, 0.0546], ["Ga", 0.6664, 0.167, 0.054], ["Ga", 0.8304, 0.5, 0.0549], ["Ga", 0.9991, 0.8335, 0.0535], ["Ga", 0.0004, 0.331, 0.0545], ["N", 0.0, 0.5, 0.0677], ["N", 0.1667, 0.8333, 0.0677], ["N", 0.0, 0.0, 0.0677], ["N", 0.1667, 0.3333, 0.0677], ["N", 0.3333, 0.6667, 0.0677], ["N", 0.3333, 0.1667, 0.0677], ["N", 0.5, 0.5, 0.0677], ["N", 0.6667, 0.8333, 0.0677], ["N", 0.5, 0.0, 0.0677], ["N", 0.6667, 0.3333, 0.0677], ["N", 0.8333, 0.6667, 0.0677], ["N", 0.8333, 0.1667, 0.0677], ["Ga", 0.0, 0.5, 0.1086], ["Ga", 0.1667, 0.8333, 0.1086], ["Ga", 0.0, 0.0, 0.1086], ["Ga", 0.1667, 0.3333, 0.1086], ["Ga", 0.3333, 0.6667, 0.1086], ["Ga", 0.3333, 0.1667, 0.1086], ["Ga", 0.5, 0.5, 0.1086], ["Ga", 0.6667, 0.8333, 0.1086], ["Ga", 0.5, 0.0, 0.1086], ["Ga", 0.6667, 0.3333, 0.1086], ["Ga", 0.8333, 0.6667, 0.1086], ["Ga", 0.8333, 0.1667, 0.1086], ["N", 0.1667, 0.6667, 0.122], ["N", 0.3333, 1.0, 0.122], ["N", 0.1667, 0.1667, 0.122], ["N", 0.3333, 0.5, 0.122], ["N", 0.5, 0.8333, 0.122], ["N", 0.5, 0.3333, 0.122], ["N", 0.6667, 0.6667, 0.122], ["N", 0.8333, 1.0, 0.122], ["N", 0.6667, 0.1667, 0.122], ["N", 0.8333, 0.5, 0.122], ["N", 0.0, 0.8333, 0.122], ["N", 1.0, 0.3333, 0.122], ["Ga", 0.1667, 0.6667, 0.1629], ["Ga", 0.3333, 1.0, 0.1629], ["Ga", 0.1667, 0.1667, 0.1629], ["Ga", 0.3333, 0.5, 0.1629], ["Ga", 0.5, 0.8333, 0.1629], ["Ga", 0.5, 0.3333, 0.1629], ["Ga", 0.6667, 0.6667, 0.1629], ["Ga", 0.8333, 1.0, 0.1629], ["Ga", 0.6667, 0.1667, 0.1629], ["Ga", 0.8333, 0.5, 0.1629], ["Ga", 0.0, 0.8333, 0.1629], ["Ga", 1.0, 0.3333, 0.1629], ["N", 0.0, 0.5, 0.1763], ["N", 0.1667, 0.8333, 0.1763], ["N", 0.0, 0.0, 0.1763], ["N", 0.1667, 0.3333, 0.1763], ["N", 0.3333, 0.6667, 0.1763], ["N", 0.3333, 0.1667, 0.1763], ["N", 0.5, 0.5, 0.1763], ["N", 0.6667, 0.8333, 0.1763], ["N", 0.5, 0.0, 0.1763], ["N", 0.6667, 0.3333, 0.1763], ["N", 0.8333, 0.6667, 0.1763], ["N", 0.8333, 0.1667, 0.1763], ["Ga", 0.0, 0.5, 0.2172], ["Ga", 0.1667, 0.8333, 0.2172], ["Ga", 0.0, 0.0, 0.2172], ["Ga", 0.1667, 0.3333, 0.2172], ["Ga", 0.3333, 0.6667, 0.2172], ["Ga", 0.3333, 0.1667, 0.2172], ["Ga", 0.5, 0.5, 0.2172], ["Ga", 0.6667, 0.8333, 0.2172], ["Ga", 0.5, 0.0, 0.2172], ["Ga", 0.6667, 0.3333, 0.2172], ["Ga", 0.8333, 0.6667, 0.2172], ["Ga", 0.8333, 0.1667, 0.2172], ["N", 0.1667, 0.6667, 0.2306], ["N", 0.3333, 1.0, 0.2306], ["N", 0.1667, 0.1667, 0.2306], ["N", 0.3333, 0.5, 0.2306], ["N", 0.5, 0.8333, 0.2306], ["N", 0.5, 0.3333, 0.2306], ["N", 0.6667, 0.6667, 0.2306], ["N", 0.8333, 1.0, 0.2306], ["N", 0.6667, 0.1667, 0.2306], ["N", 0.8333, 0.5, 0.2306], ["N", 0.0, 0.8333, 0.2306], ["N", 1.0, 0.3333, 0.2306], ["H", 0.3333, 1.0, 0.2519], ["H", 0.1667, 0.1667, 0.2519], ["H", 0.3333, 0.5, 0.2519], ["H", 0.5, 0.8333, 0.2519], ["H", 0.6667, 0.6667, 0.2519], ["H", 0.6667, 0.1667, 0.2519], ["H", 0.8333, 0.5, 0.2519], ["H", 0.0, 0.8333, 0.2519], ["H", 1.0, 0.3333, 0.2519], ["La", 0.0723, 0.5646, 0.7791], ["La", 0.8295, 0.5151, 0.6531], ["O", 0.602, 0.5992, 0.7811], ["O", 0.8209, 0.6884, 0.6276], ["O", 0.1612, 0.3504, 0.9595], ["La", 0.0568, 0.3461, 0.6482], ["O", 0.6108, 0.0202, 0.8988], ["O", 0.8168, 0.6515, 0.9597], ["O", 0.3181, 0.8459, 0.914], ["La", 0.3401, 0.278, 0.708], ["O", 0.6407, 0.0416, 0.7138], ["O", 0.2432, 0.7253, 0.7439], ["O", 0.9893, 0.8962, 0.7186], ["La", 0.9794, 0.3897, 0.9359], ["La", 0.0574, 0.9628, 0.7666], ["O", 0.1541, 0.2552, 0.621], ["O", 0.5458, 0.3607, 0.7381], ["O", 0.5293, 0.2284, 0.6821], ["O", 0.4534, 0.5416, 0.8788], ["La", 0.7788, 0.9815, 0.9298], ["O", 0.1291, 0.5572, 0.687], ["O", 0.228, 0.1259, 0.6717], ["O", 0.6513, 0.8576, 0.6244], ["La", 0.7013, 0.2783, 0.7191], ["O", 0.2447, 0.2176, 0.7588], ["O", 0.9738, 0.9755, 0.9053], ["O", 0.9863, 0.7588, 0.8774], ["O", 0.8471, 0.1798, 0.6269], ["La", 0.6675, 0.5937, 0.7306], ["La", 0.4643, 0.3162, 0.8659], ["La", 0.7842, 0.1015, 0.7941], ["La", 0.4812, 0.2634, 0.7819], ["O", 0.343, 0.687, 0.962], ["La", 0.1464, 0.1814, 0.9263], ["La", 0.2926, 0.9695, 0.8266], ["La", 0.1725, 0.3011, 0.8186], ["N", 0.1707, 0.3619, 0.7163], ["O", 0.1757, 0.9085, 0.6234], ["Al", 0.1288, 0.2851, 0.7514], ["N", 0.3606, 0.8348, 0.855], ["Al", 0.6233, 0.7688, 0.7749], ["O", 0.6661, 0.3302, 0.6255], ["Al", 0.7983, 0.4163, 0.8387], ["O", 0.8233, 0.1588, 0.9618], ["O", 0.8094, 0.8706, 0.7746], ["Al", 0.2651, 0.4475, 0.8748], ["O", 0.9561, 0.4438, 0.737], ["Al", 0.329, 0.8297, 0.9495], ["N", 0.6751, 0.4815, 0.8427], ["La", 0.5269, 0.1707, 0.9322], ["La", 0.8094, 0.1787, 0.867], ["O", 0.4383, 0.7749, 0.6752], ["N", 0.5534, 0.8649, 0.7937], ["O", 0.0182, 0.5203, 0.6264], ["O", 0.4194, 0.1002, 0.8838], ["Al", 0.4324, 0.9434, 0.8862], ["La", 0.4647, 0.9349, 0.7543], ["La", 0.0158, 0.7978, 0.9288], ["La", 0.2439, 0.752, 0.6491], ["O", 0.989, 0.9935, 0.9597], ["O", 0.3446, 0.2075, 0.8246], ["Al", 0.6664, 0.4895, 0.948], ["La", 0.5417, 0.6552, 0.6499], ["O", 0.6007, 0.4321, 0.9136], ["O", 0.2002, 0.4909, 0.9044], ["La", 0.4245, 0.1944, 0.642], ["O", 0.4827, 0.9784, 0.9625], ["O", 0.9616, 0.1369, 0.7565], ["O", 0.1809, 0.825, 0.9639], ["La", 0.1071, 0.6238, 0.8737], ["O", 0.3271, 0.0114, 0.7793], ["N", 0.2354, 0.5098, 0.8418], ["O", 0.4875, 0.527, 0.6964], ["O", 0.5798, 0.7635, 0.7385], ["N", 0.6947, 0.3488, 0.96], ["O", 0.9485, 0.6932, 0.7647], ["O", 0.6249, 0.1753, 0.7657], ["La", 0.8154, 0.6753, 0.8079], ["O", 0.9369, 0.5424, 0.8177], ["La", 0.0154, 0.9285, 0.6614], ["O", 0.2258, 0.2699, 0.8773], ["La", 0.349, 0.6251, 0.7137], ["O", 0.3312, 0.1632, 0.9571], ["O", 0.7522, 0.7949, 0.8472], ["La", 0.0298, 0.6934, 0.7176], ["O", 0.8062, 0.9355, 0.6754], ["O", 0.8821, 0.4107, 0.8706], ["O", 0.0597, 0.899, 0.816], ["O", 0.3273, 0.6253, 0.6246], ["Al", 0.0315, 0.4023, 0.7087], ["La", 0.7286, 0.6387, 0.882], ["O", 0.5238, 0.5028, 0.9631], ["La", 0.9812, 0.9694, 0.8559], ["O", 0.8912, 0.2871, 0.6862], ["La", 0.8072, 0.9734, 0.7218], ["O", 0.7231, 0.2389, 0.8273], ["O", 0.0424, 0.7445, 0.6705], ["O", 0.0117, 0.5952, 0.9206], ["O", 0.483, 0.4536, 0.6255], ["N", 0.9387, 0.1375, 0.8314], ["O", 0.9382, 0.204, 0.9092], ["La", 0.4291, 0.5838, 0.9282], ["O", 0.7975, 0.5346, 0.7013], ["La", 0.4699, 0.7196, 0.8376], ["La", 0.6659, 0.0286, 0.6584], ["O", 0.6516, 0.7457, 0.9196], ["O", 0.1438, 0.3998, 0.7786], ["O", 0.4749, 0.0022, 0.6271]]}, "definitions": "The barrier for holes is the channel's valence edge less the insulator's, and that for electrons is the insulator's conduction edge less the channel's. By our own rule, the glass's valence edge passes over one filled level for every 20 anions, which in oxides usually puts it 0.2 to 0.7 eV under the highest, and with nitrogen can put it further. Its conduction edge passes over up to as many empty levels that are spread over fewer than ten atoms.", "run_times": ["r²SCAN and HSE06 on the channel's crystal (4 atoms): 11 s on 16 vCPUs (Intel Xeon).", "melt, quench and vibrations of the glass with PET-MAD, 6 runs (97 atoms): 1,445 to 1,793 s each on 4 vCPUs (AMD EPYC).", "r²SCAN relaxation of the glass in the DFT code, 6 runs (97 atoms): 278 to 640 s each on 16 vCPUs (AMD EPYC, Intel Xeon).", "levels of the glass in the DFT code, once with HSE06 and twice with dielectric-dependent PBE0, 6 runs (97 atoms): 256 to 972 s each on 16 vCPUs (AMD EPYC, Intel Xeon).", "melt and quench of the insulator on the channel with PET-MAD, 10 runs (276 atoms): 503 to 1,625 s each on 16 vCPUs (AMD EPYC, Intel Xeon).", "r²SCAN relaxation of the stack in the DFT code, 10 runs (366 atoms): 636 to 1,813 s each on 16 vCPUs (Intel Xeon)."]}